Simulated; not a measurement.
{"formula": "SrO", "space_group": "Fm-3m", "property": "the optical frequencies, with the atoms that move in each", "method": {"name": "lattice dynamics at Γ, starting from the crystal as relaxed in r²SCAN0", "program": "our DFT code", "run_in": "r²SCAN0", "as_run": ["Our DFT code calculated the vibrations at Γ by perturbation theory in r²SCAN0, for the relaxed crystal."], "in_general": "The harmonic frequencies at the zone centre of the primitive cell are calculated in the ground state's own method and magnetic order, for a metal or an insulator. They leave out the longitudinal shift, anharmonicity and the rest of the zone, so they can't show that a crystal is stable. Against 15 or more crystals' measurements, r²SCAN's and HSE06's highest frequency was typically 2 or 3% off, more if soft. Our DFT code gives the force constants, or VASP the forces on displaced atoms, from which our own scripts take them. The scripts impose the crystal's symmetry and the acoustic sum rule, and find the modes."}, "notes": ["Our DFT code calculated the vibrations at Γ by perturbation theory in r²SCAN0, for the relaxed crystal."], "structure": {"cell": {"a": 5.137}, "sites": [["Sr", "4a", 0, 0, 0], ["O", "4b", 0.5, 0.5, 0.5]], "relaxed_in": "r²SCAN0", "starting_structure": "a measured one from the Crystallography Open Database"}, "values": {"lowest_optical_vibration_at_Γ_in_cm⁻¹": 224, "highest_vibration_at_Γ_without_the_longitudinal_shift_in_cm⁻¹": 224}, "notes_on_the_results": {"notes": ["Optical vibrations at Γ in cm⁻¹: 224 (×3). Its kinetic energy is 85% O and 15% Sr. In a polar crystal these are the transverse frequencies.", "Each element's frequency in cm⁻¹, if one of its atoms moved in every primitive cell, all in step, with the other atoms held, as a root mean square over sites and directions: Sr 88 and O 206. That leaves out the forces between an atom and its own copies, the nearest 3.6 Å away, so an atom that moved alone could be far faster. The root mean square of all the frequencies at Γ, with the three acoustic ones as zero, is 159 cm⁻¹."]}, "run_times": {"this_calculation": ["Our DFT code, r²SCAN0 DFPT Γ-point phonons with their ground state (2 atoms, 7×7×7 k-mesh): 13 s on 16 vCPUs (Intel Xeon)."]}}